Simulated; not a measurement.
{"step": "Ta(N(CH3)2)5* → Ta(N(CH3)2)4* + N(CH3)2*", "face": "TaSi₂(10-12)", "about": "Part of a network of reactions for the thermal atomic layer deposition of TaSi2 on itself. The slab was cut from the crystal at rev-vdW-DF2's lattice (a = 4.800, c = 6.586 Å), and is 7.6 Å thick, with its lowest 52% of atoms held and Si outermost. In rev-vdW-DF2 it had the lowest surface energy of 24 endings of 6 low-index faces that aren't polar, each in its smallest cell, at chemical potentials midway between those of the film's equilibria with its two neighbouring solids. In rev-vdW-DF2's tests of this slab with Cl, CO and an adatom, a finer k-mesh than the energies' moved an energy of adsorption by up to 0.009 eV (0.6%), a wider cell (where the site was the same) by 0.01 eV (0.7%), and more held layers by 0.06 eV (3.8%), where the percentages are of those energies' mean size.", "method": "Plane-wave PAW DFT in our DFT code. rev-vdW-DF2 made the structures and vibrations, from starts that learned potentials proposed, and r²SCAN+rVV10, optB88-vdW and RPBE are single points on those structures. optB88-vdW is close kin to rev-vdW-DF2, so their agreement shows little, and RPBE has no dispersion, so it binds large fragments too weakly. A star marks what is adsorbed. Each fragment is alone in its cell on a clean face, where a film that grows is crowded and rough. Energies are electronic, with no zero-point energy unless they say so. The slab is Ta36Si80, with its lowest 60 atoms held, in a cell of 2.04 nm² by 27.5 Å, with a dipole correction. Its k-mesh is 2×2 shifted for structures and 2×2 shifted for energies, which are extrapolated from a Gaussian smearing of 0.2 eV. Each energy had a search for lower electronic states. rev-vdW-DF2's also tested for a magnet, and the other methods have spin only where it found one. Wavenumbers are with the slab held still, so by the reduced mass the stretch of a bond to one of its atoms is too low, by up to about half where that atom is much the lighter. Reactants and products are each at their lowest found, and apart, from runs that aren't among those timed here. For a metal complex that any cycle doses, a whole silane, H2, O2, O3 and N2O, that is only among the forms in which it lands from the gas. Free molecules and solids were relaxed in rev-vdW-DF2 too, in cells and meshes of their own, and each method has one cutoff for them and the slab. Atoms count as bonded within 1.22 times the sum of their covalent radii plus 0.1 Å, and hollows of different stacking aren't told apart.", "search": "The learned potential PET-MAD began 18 scans and 40 guesses with the bonds half made, and refined the lowest, which it also tried at 24 other places. Another learned potential climbed from 32 copies of the lowest tops. DFT tried 2 of the lowest paths, and a lower one may exist. Moves between sites and conformers are taken to be faster than the step. One calculator jumped between all these structures, which is the likely cause of any warning on its trajectory's energy.", "known_errors": ["Against 15 barriers of small molecules on Ru, Rh, Ir and NiAl, derived from measurements (three are those of functionals that match molecular beams, one of them RPBE), the mean absolute error was 0.41 eV (46% of the mean size) in rev-vdW-DF2, 0.50 (55%) in r²SCAN+rVV10, 0.35 (39%) in optB88-vdW and 0.16 (18%) in RPBE. On average rev-vdW-DF2 put the 7 from the gas 0.56 eV (77%) too low, the 5 splittings on the surface 0.29 eV (31%) too low and the 3 recombinations 0.28 eV (22%) too high. In rev-vdW-DF2, 29 differences between them of over 0.2 eV (0.87 on average) were 58% off, and 86% had the right sign. So rev-vdW-DF2 missed our pass mark (0.2 eV and 25%, with differences under 50% off and 85% right in sign). RPBE met it. Trends between faces are barely tested. No measured case had a halogen, a precursor or a large ligand, or was on Mo or a silicide.", "In all 26 whole reactions that were checked against tabulated enthalpies (of metal halides, carbonyls and RuO₄), all four methods put the way from the gaseous precursor to the film too far uphill, by a mean 1.6 to 1.9 eV a molecule (47% to 57% of the mean size). Their spread doesn't show this error, and how it's shared among the steps is unknown.", "A random 162 steps were searched again on PET-MAD alone, about three times as hard and from another seed. In rev-vdW-DF2 its top was over 0.1 eV lower (about 14% of a typical barrier) in 24, and that much higher in 11. Only 10 of the lower ones were converged saddles that lead to the products, and those were at most 0.5 eV lower.", "As a test of the program alone, VASP made r²SCAN+rVV10 single points on the same structures for 1099 steps of smaller fragments without spin. Its barriers differed from our DFT code's by a mean 0.004 eV (0.6% of their mean size), and by at most 0.03."], "outcome": "The top is a saddle that was converged on DFT's forces, with a negative curvature along its mode. DFT relaxations from its two sides gave the structures before and after it. Those could stop at 0.05 eV/Å, so either may be a shelf and no true minimum.", "top_above_the_reactants_eV": {"r²SCAN+rVV10": 0.37, "optB88-vdW": 0.49, "RPBE": 1.08}, "top_above_the_free_molecule_eV": {"r²SCAN+rVV10": -0.65, "optB88-vdW": -0.7, "RPBE": 1.71, "signs": "differ, but only by RPBE's"}, "reaction_energy_eV": {"rev-vdW-DF2": -2.06, "r²SCAN+rVV10": -2.38, "optB88-vdW": -1.83, "RPBE": -1.02, "range": "1.36 eV, 75% of their mean size (0.55 eV without RPBE)", "signs": "agree"}, "rates": {"about": "By transition-state theory, at kT/h over the highest in free energy of the top and the two sides, with no tunnelling, diffusion or count of equivalent paths. Where two fragments meet, a constant is per site, and is to be multiplied by both coverages. The adsorbate's atoms vibrate harmonically on a rigid slab, with imaginary modes and those under 50 cm⁻¹ raised to that, which understates the entropy of what is loosely bound.", "°C": [200, 300, 400], "forward": {"rev-vdW-DF2_zero_point_change_to_the_top_eV": 0.1, "rev-vdW-DF2_prefactor_over_the_top_at_300_°C_per_s": "3.0e+10", "log10_rate_constant_per_s": {"rev-vdW-DF2": [4.6, 5.5, 6.2], "r²SCAN+rVV10": [5.5, 6.3, 6.9], "optB88-vdW": [4.2, 5.3, 6.0], "RPBE": [-2.1, 0.0, 1.5], "range": [7.6, 6.3, 5.4], "range_without_RPBE": [1.3, 1.0, 0.9]}}, "backward": {"rev-vdW-DF2_zero_point_change_to_the_top_eV": -0.05, "rev-vdW-DF2_prefactor_over_the_top_at_300_°C_per_s": "8.4e+13", "log10_rate_constant_per_s": {"rev-vdW-DF2": [-12.4, -7.8, -4.5], "r²SCAN+rVV10": [-15.0, -9.9, -6.3], "optB88-vdW": [-10.4, -6.1, -3.1], "RPBE": [-8.1, -4.2, -1.5], "range": [6.9, 5.7, 4.8], "range_without_RPBE": [4.6, 3.8, 3.2]}}, "from_the_gas": {"about": "Of an ideal gas that is trapped at every collision, and then either leaves or takes this step, on 15 sites a nm².", "collisions_per_site_and_s_at_10_Pa": [4000.0, 3700.0, 3400.0], "log10_chance_per_collision": {"rev-vdW-DF2": [-4.1, -4.7, -5.2], "r²SCAN+rVV10": [-2.7, -3.6, -4.3], "optB88-vdW": [-2.1, -3.2, -3.8], "RPBE": [-27.9, -24.4, -21.9], "range": [25.8, 21.2, 18.1], "range_without_RPBE": [2.0, 1.5, 1.4]}}}, "in_rev-vdW-DF2": {"apart": {"Ta(N(CH3)2)5*": "no bond to the slab", "Ta(N(CH3)2)4*": "Ta to 2 Si and 1 Ta; N to 1 Si (×2)", "N(CH3)2*": "N to 1 Si and 1 Ta"}, "along_the_path": {"before": {"eV_against_the_top_on_the_structures_mesh": -0.13, "parting_Ta1–N42_Å": 2.43, "bonded": "N to 1 Si"}, "top": {"eV_against_the_top_on_the_structures_mesh": 0.0, "parting_Ta1–N42_Å": 3.03, "bonded": "N to 1 Si"}, "after": {"eV_against_the_top_on_the_structures_mesh": -1.03, "parting_Ta1–N42_Å": 5.57, "bonded": "Ta to 1 Si; N to 1 Si"}}, "at_the_top": {"bonds_to_the_slab_Å": {"N42–Si(s)": [1.89]}, "own_bonds_Å": {"Ta1–N6": 2.05, "C2–N6": 1.46, "N6–C7": 1.46, "Ta1–N15": 2.0, "C11–N15": 1.46, "N15–C16": 1.46, "Ta1–N24": 2.03, "C20–N24": 1.45, "N24–C25": 1.47, "Ta1–N33": 1.98, "C29–N33": 1.46, "N33–C34": 1.46, "C38–N42": 1.48, "N42–C43": 1.48}, "bader_charge_e": -0.16, "bader_charges_e": {"Ta1": 2.36, "C2": 0.3, "N6": -1.12, "C7": 0.32, "C11": 0.33, "N15": -1.1, "C16": 0.34, "C20": 0.32, "N24": -1.14, "C25": 0.32, "C29": 0.34, "N33": -1.11, "C34": 0.32, "C38": 0.28, "N42": -1.33, "C43": 0.29}, "work_function_eV": {"clean": 4.95, "with_it": 3.64}, "largest_move_of_a_slab_atom_Å": 0.22, "wavenumbers_cm-1": "32i 32 35 48 51 63 78 92 102 117 118 128 140 149 163 173 186 198 211 218 229 235 245 250 253 257 261 267 276 279 294 305 309 317 326 332 343 354 364 393 396 408 410 487 532 539 541 548 874 930 938 943 960 1008 1014 1019 1028 1034 1045 1050 1061 1065 1066 1089 1100 1105 1107 1113 1114 1116 1119 1122 1123 1193 1211 1218 1225 1230 1371 1372 1375 1377 1380 1397 1399 1400 1401 1406 1409 1411 1417 1418 1422 1424 1426 1428 1432 1435 1435 1438 1442 1444 1449 1450 1452 1453 1458 1461 2837 2849 2861 2864 2871 2872 2883 2885 2886 2887 2890 2906 2913 2918 2920 2923 2926 2928 2941 2983 3019 3024 3028 3035 3037 3050 3050 3054 3071 3076", "structure_Å": "Ta1 0.00 0.00 3.12; C2 -3.04 -0.03 2.55; H3 -3.50 -0.49 1.67; H4 -2.77 1.00 2.29; H5 -3.82 -0.01 3.35; N6 -1.88 -0.80 3.00; C7 -2.34 -2.15 3.29; H8 -1.57 -2.75 3.78; H9 -3.23 -2.12 3.95; H10 -2.66 -2.67 2.37; C11 1.57 -1.15 5.51; H12 1.67 -0.57 6.44; H13 1.66 -2.22 5.79; H14 2.39 -0.89 4.84; N15 0.27 -0.91 4.88; C16 -0.77 -1.23 5.86; H17 -1.77 -1.03 5.46; H18 -0.71 -2.29 6.16; H19 -0.63 -0.62 6.77; C20 2.96 0.67 2.17; H21 3.27 1.67 1.79; H22 2.68 0.07 1.30; H23 3.86 0.22 2.65; N24 1.87 0.80 3.10; C25 2.28 1.70 4.18; H26 1.49 1.82 4.94; H27 3.19 1.31 4.69; H28 2.54 2.70 3.78; C29 -1.80 1.99 4.60; H30 -2.64 2.57 4.17; H31 -1.39 2.58 5.45; H32 -2.19 1.04 4.99; N33 -0.76 1.76 3.60; C34 -0.33 3.03 3.03; H35 0.51 2.90 2.34; H36 -0.05 3.75 3.82; H37 -1.16 3.48 2.45; C38 2.58 -2.55 2.32; H39 2.43 -2.44 3.40; H40 2.93 -3.58 2.12; H41 3.37 -1.86 1.99; N42 1.30 -2.28 1.62; C43 0.37 -3.35 2.03; H44 0.27 -3.35 3.13; H45 0.75 -4.36 1.73; H46 -0.61 -3.21 1.56; Si(s) 1.64 -2.30 -0.24"}}, "notes": ["Ta(N(CH3)2)5* is taken as it lands from the gas, with no full bond from its Ta to the slab. A form with one may be much lower, and may be the one in which it lands on another face.", "Whatever has over nine atoms other than H is in a wider cell than the rest. Each energy is taken against its own cell's clean slab.", "In RPBE the reactant lies above the free molecule at this structure, so that method's rates here mean little."], "run_times": ["a search for a fragment's poses with the learned potential PET-MAD (162 atoms): 2,637 s on 16 vCPUs (Intel Xeon).", "a search for a step's saddles with the learned potential PET-MAD (162 atoms): 2,649 s on 16 vCPUs (Intel Xeon).", "rev-vdW-DF2 search for a saddle and its ends in our DFT code, with the learned potential PET-MAD choosing the steps, 2 runs (162 atoms): 1,172 to 5,263 s each on 16 vCPUs (AMD EPYC, Intel Xeon).", "rev-vdW-DF2 relaxation of a slab in our DFT code (116 atoms): 125 s on 16 vCPUs (AMD EPYC).", "rev-vdW-DF2 single point on a slab in our DFT code, with a search for lower electronic states, 3 runs (116 to 162 atoms): 71 to 527 s each on 16 vCPUs (AMD EPYC).", "r²SCAN+rVV10 single point on a slab in our DFT code, with a search for lower electronic states, 2 runs (116 to 162 atoms): 283 to 336 s each on 16 vCPUs (AMD EPYC, Intel Xeon).", "optB88-vdW single point on a slab in our DFT code, with a search for lower electronic states, 2 runs (116 to 162 atoms): 76 to 165 s each on 16 vCPUs (Intel Xeon).", "RPBE single point on a slab in our DFT code, with a search for lower electronic states, 2 runs (116 to 162 atoms): 64 s each on 16 vCPUs (AMD EPYC).", "searches for saddles and their ends with a learned potential, and not DFT (162 atoms): 24 s on one shared H100.", "rev-vdW-DF2 force constants of an adsorbate by finite differences in our DFT code, 8 runs (162 atoms): 1,288 to 2,713 s each on 16 vCPUs (AMD EPYC, Intel Xeon)."]}